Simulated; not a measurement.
{"formula": "TlAlSiO4", "space_group": "Pnma", "property": "phonon spectrum", "method": {"name": "harmonic phonons by finite displacements in r²SCAN", "program": "The DFT code for the forces and phonopy 4.13 for the interpolation, with our own scripts for the force constants and sums", "known_error": "In our tests of r²SCAN on insulators without moments, the highest optical frequency at Γ, without any longitudinal shift, was typically 1.3% from the measured one (91 crystals) and the entropy at 298 K 1.2% (62), with nine in ten within about 6 and 4%, but one soft polar mode was 30% too low."}, "notes": ["The force constants are from frozen waves at 8 distinct wavevectors, on a superlattice that is at least 10 Å across.", "The LO–TO splitting is from Born charges and ε∞ found by perturbation theory with r²SCAN.", "The optical frequencies at Γ are without the shift of the longitudinal modes.", "The sums over the modes are given whether or not the crystal survives to each temperature, and leave out anharmonicity and thermal expansion.", "An instability between the calculated wavevectors could be missed, as could a weak one to a uniform strain.", "The Debye temperature is that of a Debye spectrum with the same mean frequency, and can lie far from the usual one, which rests on the sound waves.", "The dispersion's lines are in the reciprocal axes of the conventional cell, and run from Γ up to the wave that doubles the primitive cell. A point with * is interpolated, which is least sure for the lowest branches, and can make a real mode imaginary. At ζ = 0 the longitudinal modes have their shift for that direction.", "Wavevectors q are in the reciprocal axes of the conventional cell.", "The vibrations are calculated without spin–orbit coupling, which can shift them with such heavy atoms.", "The remaining notes are on the crystal's structure and ground state.", "The gap in r²SCAN is typically 20 to 30% too narrow, by our tests.", "With spin–orbit coupling a gap in r²SCAN is usually too narrow, so it needn't be nearer the real one than the gap without."], "caution": "Some of these results are doubtful; see the notes after them.", "values": {"has_imaginary_modes": null, "highest_frequency_cm-1": 1196, "optical_frequencies_at_gamma_cm-1": [22, 24, 26, 30, 34, 34, 37, 47, 48, 50, 56, 56, 59, 59, 62, 65, 74, 91, 111, 114, 159, 180, 184, 189, 200, 209, 224, 225, 240, 254, 261, 311, 311, 318, 322, 324, 335, 351, 363, 372, 374, 376, 378, 389, 409, 413, 414, 423, 451, 452, 457, 527, 535, 579, 588, 612, 637, 640, 642, 646, 661, 663, 684, 742, 771, 908, 908, 908, 908, 945, 956, 975, 1001, 1063, 1075, 1076, 1099, 1100, 1137, 1141, 1148], "highest_longitudinal_frequency_at_gamma_cm-1": 1196, "frequencies_at_zone_boundary_cm-1": {"q = (0, 1/2, 1/2)": [15, 15, 17, 17, 27, 27, 39, 39, 40, 40, 51, 51, 55, 55, 59, 59, 61, 61, 126, 126, 186, 186, 192, 192, 204, 204, 234, 234, 251, 251, 253, 253, 282, 282, 294, 294, 318, 318, 325, 325, 343, 343, 350, 350, 392, 392, 393, 393, 417, 417, 433, 433, 457, 457, 523, 523, 562, 562, 594, 594, 660, 660, 667, 667, 706, 706, 709, 709, 936, 936, 942, 942, 960, 960, 981, 981, 1071, 1071, 1098, 1098, 1115, 1115, 1141, 1141], "q = (0, 0, 1/2)": [20, 20, 34, 34, 35, 35, 41, 41, 45, 45, 55, 55, 61, 61, 67, 67, 99, 99, 107, 107, 138, 138, 146, 146, 175, 175, 190, 190, 199, 199, 213, 213, 232, 232, 273, 273, 336, 336, 347, 347, 357, 357, 367, 367, 380, 380, 404, 404, 411, 411, 455, 455, 487, 487, 531, 531, 581, 581, 633, 633, 639, 639, 644, 644, 676, 676, 756, 756, 908, 908, 908, 908, 960, 960, 992, 992, 1070, 1070, 1100, 1100, 1128, 1128, 1149, 1149], "q = (1/2, 0, 0)": [23, 23, 23, 23, 30, 30, 35, 35, 40, 40, 47, 47, 60, 60, 60, 60, 77, 77, 85, 85, 104, 104, 121, 121, 188, 188, 189, 189, 197, 197, 236, 236, 263, 263, 317, 317, 320, 320, 332, 332, 362, 362, 368, 368, 383, 383, 407, 407, 415, 415, 419, 419, 453, 453, 548, 548, 601, 601, 640, 640, 642, 642, 651, 651, 665, 665, 755, 755, 908, 908, 909, 909, 950, 950, 987, 987, 1071, 1071, 1088, 1088, 1123, 1123, 1178, 1178], "q = (0, 1/2, 0)": [23, 23, 38, 38, 41, 41, 43, 43, 45, 45, 54, 54, 56, 56, 105, 105, 146, 146, 148, 148, 174, 174, 181, 181, 193, 193, 201, 201, 210, 210, 240, 240, 286, 286, 295, 295, 314, 314, 323, 323, 344, 344, 366, 366, 399, 399, 406, 406, 414, 414, 436, 436, 470, 470, 512, 512, 538, 538, 595, 595, 657, 657, 685, 685, 705, 705, 707, 707, 937, 937, 941, 941, 958, 958, 991, 991, 1071, 1071, 1092, 1092, 1116, 1116, 1138, 1138], "q = (1/2, 1/2, 1/2)": [25, 25, 25, 25, 35, 35, 35, 35, 47, 47, 47, 47, 56, 56, 56, 56, 97, 97, 97, 97, 187, 187, 187, 187, 211, 211, 211, 211, 256, 256, 256, 256, 293, 293, 293, 293, 317, 317, 317, 317, 361, 361, 361, 361, 383, 383, 383, 383, 426, 426, 426, 426, 476, 476, 476, 476, 597, 597, 597, 597, 665, 665, 665, 665, 696, 696, 696, 696, 940, 940, 940, 940, 968, 968, 968, 968, 1084, 1084, 1084, 1084, 1132, 1132, 1132, 1132], "q = (1/2, 0, 1/2)": [26, 26, 34, 34, 42, 42, 43, 43, 48, 48, 59, 59, 61, 61, 74, 74, 102, 102, 113, 113, 131, 131, 150, 150, 181, 181, 184, 184, 194, 194, 202, 202, 216, 216, 296, 296, 340, 340, 341, 341, 352, 352, 368, 368, 387, 387, 412, 412, 415, 415, 435, 435, 453, 453, 550, 550, 614, 614, 633, 633, 640, 640, 642, 642, 669, 669, 745, 745, 908, 908, 908, 908, 966, 966, 976, 976, 1076, 1076, 1086, 1086, 1122, 1122, 1177, 1177], "q = (1/2, 1/2, 0)": [34, 34, 34, 34, 43, 43, 43, 43, 49, 49, 49, 49, 94, 94, 94, 94, 145, 145, 145, 145, 172, 172, 172, 172, 193, 193, 193, 193, 224, 224, 224, 224, 294, 294, 294, 294, 320, 320, 320, 320, 360, 360, 360, 360, 395, 395, 395, 395, 432, 432, 432, 432, 476, 476, 476, 476, 583, 583, 583, 583, 672, 672, 672, 672, 698, 698, 698, 698, 938, 938, 938, 938, 970, 970, 970, 970, 1084, 1084, 1084, 1084, 1131, 1131, 1131, 1131]}, "dispersion_cm-1": {"(ζ, 0, 0)": {"ζ = 0": [0, 0, 0, 22, 24, 25, 30, 33, 34, 37, 47, 48, 50, 56, 56, 59, 59, 62, 65, 91, 105, 111, 114, 159, 180, 184, 189, 200, 209, 225, 225, 240, 254, 261, 311, 316, 318, 322, 324, 335, 351, 363, 374, 376, 377, 378, 389, 409, 413, 414, 423, 451, 452, 457, 527, 544, 579, 612, 637, 640, 642, 645, 646, 661, 663, 687, 742, 771, 908, 908, 908, 908, 945, 956, 975, 1001, 1063, 1076, 1092, 1099, 1100, 1137, 1148, 1196], "ζ = 1/4*": [17, 20, 21, 23, 29, 29, 32, 34, 34, 37, 43, 44, 56, 58, 59, 65, 66, 68, 80, 89, 100, 108, 109, 161, 166, 187, 189, 198, 204, 214, 230, 239, 258, 262, 313, 319, 320, 321, 322, 336, 354, 365, 371, 372, 378, 387, 388, 412, 414, 415, 420, 434, 452, 456, 544, 545, 577, 626, 632, 638, 640, 642, 645, 662, 663, 677, 746, 766, 908, 908, 908, 909, 946, 954, 978, 997, 1066, 1074, 1087, 1095, 1110, 1132, 1160, 1192], "ζ = 1/2": [23, 23, 23, 23, 30, 30, 35, 35, 40, 40, 47, 47, 60, 60, 60, 60, 77, 77, 85, 85, 104, 104, 121, 121, 188, 188, 189, 189, 197, 197, 236, 236, 263, 263, 317, 317, 320, 320, 332, 332, 362, 362, 368, 368, 383, 383, 407, 407, 415, 415, 419, 419, 453, 453, 548, 548, 601, 601, 640, 640, 642, 642, 651, 651, 665, 665, 755, 755, 908, 908, 909, 909, 950, 950, 987, 987, 1071, 1071, 1088, 1088, 1123, 1123, 1178, 1178]}, "(0, ζ, 0)": {"ζ = 0": [0, 0, 0, 22, 24, 25, 33, 34, 37, 40, 47, 48, 50, 56, 56, 59, 62, 65, 74, 88, 91, 111, 114, 159, 180, 184, 189, 200, 213, 224, 225, 240, 254, 261, 311, 311, 318, 322, 324, 335, 363, 368, 372, 374, 376, 378, 389, 409, 414, 423, 451, 452, 457, 473, 527, 535, 579, 588, 612, 640, 640, 642, 646, 661, 663, 684, 742, 771, 908, 908, 908, 945, 956, 975, 994, 1001, 1063, 1075, 1076, 1099, 1100, 1137, 1141, 1148], "ζ = 1/4*": [18, 29, 31, 36, 37, 38, 39, 44, 46, 47, 51, 57, 57, 60, 75, 81, 83, 96, 117, 146, 151, 171, 177, 180, 187, 191, 193, 205, 216, 226, 230, 230, 246, 252, 269, 269, 320, 320, 336, 345, 358, 359, 372, 379, 391, 393, 394, 407, 409, 419, 449, 454, 470, 471, 490, 524, 554, 580, 581, 625, 651, 659, 669, 671, 674, 689, 732, 749, 920, 922, 925, 943, 955, 972, 994, 994, 1067, 1073, 1081, 1099, 1102, 1133, 1136, 1144], "ζ = 1/2": [23, 23, 38, 38, 41, 41, 43, 43, 45, 45, 54, 54, 56, 56, 105, 105, 146, 146, 148, 148, 174, 174, 181, 181, 193, 193, 201, 201, 210, 210, 240, 240, 286, 286, 295, 295, 314, 314, 323, 323, 344, 344, 366, 366, 399, 399, 406, 406, 414, 414, 436, 436, 470, 470, 512, 512, 538, 538, 595, 595, 657, 657, 685, 685, 705, 705, 707, 707, 937, 937, 941, 941, 958, 958, 991, 991, 1071, 1071, 1092, 1092, 1116, 1116, 1138, 1138]}, "(0, 0, ζ)": {"ζ = 0": [0, 0, 0, 22, 24, 25, 30, 33, 34, 37, 47, 48, 50, 56, 56, 59, 59, 65, 74, 74, 106, 111, 114, 160, 180, 184, 189, 200, 209, 224, 225, 240, 254, 261, 311, 311, 318, 322, 324, 335, 351, 363, 372, 375, 376, 378, 389, 409, 413, 414, 451, 452, 457, 502, 527, 535, 579, 588, 612, 637, 640, 642, 646, 662, 663, 684, 742, 771, 908, 908, 908, 908, 945, 975, 982, 1001, 1063, 1075, 1099, 1100, 1126, 1137, 1141, 1151], "ζ = 1/4*": [13, 21, 24, 34, 36, 36, 37, 38, 45, 48, 52, 54, 56, 58, 65, 72, 73, 81, 82, 96, 111, 116, 130, 139, 174, 185, 200, 204, 207, 209, 216, 227, 238, 257, 272, 304, 321, 329, 337, 347, 354, 359, 371, 373, 377, 379, 394, 409, 411, 412, 453, 456, 465, 499, 528, 534, 572, 601, 607, 638, 639, 642, 645, 654, 668, 682, 746, 767, 908, 908, 908, 908, 949, 971, 985, 998, 1065, 1073, 1099, 1101, 1126, 1133, 1145, 1151], "ζ = 1/2": [20, 20, 34, 34, 35, 35, 41, 41, 45, 45, 55, 55, 61, 61, 67, 67, 99, 99, 107, 107, 138, 138, 146, 146, 175, 175, 190, 190, 199, 199, 213, 213, 232, 232, 273, 273, 336, 336, 347, 347, 357, 357, 367, 367, 380, 380, 404, 404, 411, 411, 455, 455, 487, 487, 531, 531, 581, 581, 633, 633, 639, 639, 644, 644, 676, 676, 756, 756, 908, 908, 908, 908, 960, 960, 992, 992, 1070, 1070, 1100, 1100, 1128, 1128, 1149, 1149]}}, "density_of_states": {"bin_width_cm-1": 100, "percent_of_modes": [21, 11, 10, 13, 9, 5, 9, 2, 0, 10, 5, 5]}, "mean_frequency_cm-1": 439, "mean_frequency_by_element_cm-1": {"Tl": 45, "Al": 491, "Si": 598, "O": 486}, "debye_temperature_of_the_mean_frequency_K": 843, "widest_gap_cm-1": 137, "branch_groups": [{"branches": 68, "range_cm-1": [0, 771], "kinetic_energy_percent": {"O": 53, "Tl": 18, "Al": 17, "Si": 13}}, {"branches": 8, "range_cm-1": [908, 1001], "kinetic_energy_percent": {"O": 74, "Si": 22}}, {"branches": 8, "range_cm-1": [1063, 1196], "kinetic_energy_percent": {"O": 78, "Si": 17}}], "zero_point_energy_meV_per_atom": 81.7, "vibrational_free_energy_meV_per_atom": {"50 K": 81, "100 K": 77, "200 K": 64, "298 K": 44, "600 K": -51, "1000 K": -229}, "vibrational_entropy_J_per_K_mol_atoms": {"50 K": 4.4, "100 K": 9.1, "200 K": 16.7, "298 K": 22.9, "600 K": 36.7, "1000 K": 48.4}, "isochoric_heat_capacity_J_per_K_mol_atoms": {"50 K": 5.2, "100 K": 8.6, "200 K": 13.8, "298 K": 17.1, "600 K": 21.9, "1000 K": 23.7}, "isochoric_specific_heat_at_298_K_J_per_g_K": 0.37, "mean_on_site_force_constant_N_per_m": {"Tl": 31, "Al": 470, "Si": 759, "O": 339}, "rms_displacement_along_one_axis_at_298_K_Å": null, "rms_displacement_along_one_axis_at_0_K_Å": null, "rms_displacement_by_axis_at_298_K_Å": null}, "structure": {"cell": {"a": 8.198, "b": 5.408, "c": 9.51}, "sites": [["Tl", "4c", 0.009, 0.25, 0.1834], ["Al", "4c", 0.3079, 0.25, 0.9124], ["Si", "4c", 0.2087, 0.25, 0.5731], ["O", "4c", 0.0148, 0.25, 0.562], ["O", "4c", 0.269, 0.25, 0.734], ["O", "8d", 0.2146, 0.5075, 0.9932]], "relaxed_in": "r²SCAN", "starting_structure": "a measured one from the Crystallography Open Database"}, "ground_state": {"method": "r²SCAN", "program": "dft", "energy_above_hull_meV_per_atom": 0, "magnetic_order": "none"}, "notes_on_the_results": {"notes": ["The mode of 15 cm⁻¹ at q = (0, 1/2, 1/2) is within the calculation's noise of zero, and so might be imaginary.", "The zone's boundary is listed only where a wave doubles the cell. The softest mode there has 61% of its kinetic energy on O, 15% on Tl, 13% on Si and 12% on Al. O moves furthest.", "A mode at Γ or on the zone's boundary is too soft, beside the calculation's noise, to be sure of its frequency or that it's real, so the displacements are unsettled and may be far off, and the sums at 50 to 200 K are less sure than the rest.", "The remaining notes are on the crystal's structure and ground state.", "The crystal's relaxation began in space group P2_1/c with 28 atoms in the primitive cell, and ended within 0.03 Å of the higher symmetry of space group Pnma.", "Learned potentials relaxed some other structures of this formula and put them higher, and DFT didn't calculate them, so one may still be lower."]}, "run_times": {"this_property": ["r²SCAN single point (28 atoms, 32 k-points): 25 s on 4 vCPUs (AMD EPYC).", "r²SCAN single point, 111 runs: from 7 s (28 atoms, 32 k-points) to 38 s (56 atoms, 16 k-points) on 16 vCPUs, summing to 37 min.", "r²SCAN DFPT permittivity and Born charges with their ground state (28 atoms, 24 k-points, further k-points of its own for the field's response): 28 s on 16 vCPUs (AMD EPYC).", "phonopy, phonon spectrum and thermal properties from given force constants (28 atoms): 9 s on 4 vCPUs (Intel Xeon).", "phonopy, phonon density of states from given force constants (28 atoms): 2 s on 4 vCPUs (Intel Xeon).", "phonopy, phonon dispersion from given force constants (28 atoms): 2 s on 4 vCPUs (Intel Xeon).", "Together these used 10 vCPU-hours."]}}